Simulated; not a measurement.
{"formula": "Ca2Pd4Zn5", "space_group": "Fmmm", "property": "electric field gradients and quadrupole couplings", "method": {"name": "r²SCAN", "program": "our DFT code", "known_error": "In our tests on 74 crystals, 83 quadrupole couplings of various elements lay typically 10% from the measured ones, and within 25% four times in five, though small ones can be far off."}, "notes": ["The gradients are for atoms at rest. Vzz is the tensor's principal value of largest size. A coupling is the size of eQVzz/h, for the isotope's tabulated quadrupole moment Q (Stone, IAEA, INDC(NDS)-0833, 2021). A site's number counts its element's sites in the structure's order.", "The gradient at Pd is what is left of large parts that cancel. In our repeats of gradients over 0.3 × 10²¹ V/m² that passed our other checks, our DFT code's and VASP's sizes differed by over a quarter at 3 of 36 sites of Pd and 12 of 55 of Pt."], "caution": "Some of these results are doubtful; see the notes after them.", "values": {"sites": {"Ca": {"Vzz_1e21_V_per_m2": 4.47, "asymmetry": 0.03, "isotope": "43Ca", "quadrupole_coupling_size_MHz": 4.41, "highest_NQR_line_MHz": 0.945}, "Pd": {"Vzz_1e21_V_per_m2": 1.51, "asymmetry": 0.8, "isotope": "105Pd", "quadrupole_coupling_size_MHz": 24.2, "highest_NQR_line_MHz": 6.61}, "Zn1": {"Vzz_1e21_V_per_m2": 8.32, "asymmetry": 0.25, "Vzz_axis": "along a", "isotope": "67Zn", "quadrupole_coupling_size_MHz": 24.5, "highest_NQR_line_MHz": 7.27}, "Zn2": {"Vzz_1e21_V_per_m2": 7.79, "asymmetry": 0.17, "Vzz_axis": "at 90° to its shortest bond (to Pd)", "isotope": "67Zn", "quadrupole_coupling_size_MHz": 23.0, "highest_NQR_line_MHz": 6.86}, "Zn3": {"Vzz_1e21_V_per_m2": 6.7, "asymmetry": 0.45, "Vzz_axis": "along b", "isotope": "67Zn", "quadrupole_coupling_size_MHz": 19.8, "highest_NQR_line_MHz": 5.72}}}, "structure": {"cell": {"a": 5.353, "b": 9.268, "c": 16.246}, "sites": [["Ca", "8i", 0, 0, 0.3563], ["Pd", "16m", 0, 0.1642, 0.1259], ["Zn", "4a", 0, 0, 0], ["Zn", "8e", 0.25, 0.25, 0], ["Zn", "8f", 0.25, 0.25, 0.25]], "relaxed_in": "r²SCAN", "starting_structure": "a calculated one from the Alexandria database"}, "ground_state": {"method": "r²SCAN", "program": "our DFT code", "energy_above_hull_meV_per_atom": 40, "magnetic_order": "none"}, "notes_on_the_results": {"notes": ["At Ca and Pd, a coarser mesh of k-points may change the gradient by up to a quarter, or by 0.04 × 10²¹ V/m² where it is small.", "Where the asymmetry is near 1, Vzz's sign and axis say little."]}, "run_times": {"this_property": ["Our DFT code, r²SCAN single point with electric field gradients (11 atoms, 1,029 k-points): 17 s on 16 vCPUs (AMD EPYC).", "Our DFT code, r²SCAN single point with electric field gradients (11 atoms, 448 k-points): 35 s on 4 vCPUs (AMD EPYC).", "Together these used 6.9 vCPU-minutes."]}}